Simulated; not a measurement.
{"formula": "ErCu3Fe4O12", "space_group": "Im-3", "property": "phonon spectrum", "method": {"name": "harmonic phonons by finite displacements in r²SCAN+U", "program": "Our DFT code for the forces and phonopy 4.13 for the interpolation, with our own scripts for the force constants and sums", "known_error": "In our tests of r²SCAN on magnetic insulators, mostly with a U, the highest optical frequency at Γ, without any longitudinal shift, was typically 1% from the measured one and at worst 35% (17 crystals), and the entropy, which lacks the spins' part, up to 22% too low (4)."}, "notes": ["The force constants are from frozen waves at 3 distinct wavevectors, on a superlattice that is at least 12 Å across.", "The LO–TO splitting is from Born charges and ε∞ found by perturbation theory in our DFT code with PBEsol+U, on the crystal as relaxed in PBEsol+U, with a U of 3.5 eV on Fe, so the longitudinal modes and the highest frequency are less sure than the rest.", "The optical frequencies at Γ are without the shift of the longitudinal modes.", "The sums over the modes are given whether or not the crystal survives to each temperature, and leave out anharmonicity, thermal expansion and the spins' part.", "The sums also lack the part of the 4f electrons that are held in the core.", "An instability between the calculated wavevectors could be missed, as could a weak one to a uniform strain.", "The Debye temperature is that of a Debye spectrum with the same mean frequency, and can lie far from the usual one, which rests on the sound waves.", "The dispersion's lines are in the reciprocal axes of the conventional cell, and run from Γ up to the wave that doubles the primitive cell. A point with * is interpolated, which is least sure for the lowest branches, and can make a real mode imaginary. At ζ = 0 the longitudinal modes have their shift for that direction.", "Our tests of these vibrations against measurement had no crystal with a partly filled 4f shell in the core.", "The remaining notes are on the crystal's structure and ground state.", "The measured crystal that matches it was made under high pressure, and may be only metastable at normal pressure.", "Er is calculated as trivalent, with its 4f electrons held in the core, so their moment and levels are left out. Its PAW file is pslibrary's, regenerated with an added f projector that was set by agreement with VASP.", "r²SCAN binds monovalent Cu in oxides too weakly against divalent Cu and the metal, by about 0.1 eV for each Cu atom in our test against measurement. So it makes Cu₂O unstable against CuO and Cu, though the real one is stable.", "In our tests on oxides, the gap in r²SCAN with a U missed measured ones by 0.5 eV on average, and was about as often too wide as too narrow.", "r²SCAN+U can choose the wrong magnetic order, or give one to a crystal that really has none."], "structure": {"cell": {"a": 7.353}, "sites": [["Er", "2a", 0, 0, 0], ["Cu", "6b", 0, 0.5, 0.5], ["Fe", "8c", 0.25, 0.25, 0.25], ["O", "24g", 0, 0.1643, 0.3075]], "relaxed_in": "r²SCAN+U (U = 2.5 eV on Fe)", "starting_structure": "a measured one from the Crystallography Open Database"}, "values": {"has_imaginary_modes": false, "highest_frequency_cm-1": 646, "optical_frequencies_at_gamma_cm-1": [36, 36, 36, 150, 150, 150, 164, 164, 171, 171, 171, 206, 217, 217, 217, 233, 233, 233, 273, 273, 273, 309, 309, 309, 332, 332, 334, 334, 334, 419, 419, 419, 447, 447, 447, 456, 485, 485, 485, 503, 503, 503, 504, 524, 524, 571, 592, 592, 592, 598, 598, 598, 606, 606, 613, 613, 613], "highest_longitudinal_frequency_at_gamma_cm-1": 614, "frequencies_at_zone_boundary_cm-1": {"N": [44, 58, 86, 113, 116, 132, 137, 151, 156, 161, 172, 175, 191, 194, 203, 213, 214, 238, 238, 240, 243, 257, 259, 272, 275, 297, 307, 321, 326, 328, 352, 369, 391, 403, 409, 450, 450, 471, 474, 478, 484, 490, 494, 498, 518, 527, 531, 552, 553, 556, 573, 587, 594, 601, 613, 613, 629, 632, 638, 645], "H": [84, 84, 84, 126, 126, 126, 162, 162, 162, 182, 182, 182, 183, 183, 183, 195, 195, 195, 226, 226, 226, 291, 291, 294, 294, 294, 301, 301, 301, 313, 385, 385, 412, 412, 412, 458, 458, 458, 458, 466, 466, 499, 499, 499, 504, 504, 504, 562, 562, 562, 584, 604, 604, 604, 606, 606, 612, 642, 642, 642]}, "dispersion_cm-1": {"(ζ, 0, 0)": {"ζ = 0": [0, 0, 0, 36, 36, 54, 150, 150, 152, 164, 164, 171, 171, 171, 206, 217, 217, 217, 233, 233, 237, 273, 273, 294, 309, 309, 310, 332, 332, 334, 334, 339, 419, 419, 425, 447, 447, 447, 456, 485, 485, 485, 503, 503, 504, 524, 524, 570, 571, 592, 592, 598, 598, 598, 600, 606, 606, 613, 613, 614], "ζ = 1/2*": [61, 63, 74, 88, 94, 146, 150, 153, 155, 165, 166, 168, 178, 179, 196, 197, 218, 222, 231, 243, 253, 258, 261, 276, 294, 303, 314, 320, 321, 326, 361, 371, 401, 407, 411, 455, 457, 457, 463, 465, 481, 499, 503, 504, 506, 516, 540, 541, 547, 570, 581, 600, 602, 603, 607, 607, 613, 630, 633, 644], "ζ = 1": [84, 84, 84, 126, 126, 126, 162, 162, 162, 182, 182, 182, 183, 183, 183, 195, 195, 195, 226, 226, 226, 291, 291, 294, 294, 294, 301, 301, 301, 313, 385, 385, 412, 412, 412, 458, 458, 458, 458, 466, 466, 499, 499, 499, 504, 504, 504, 562, 562, 562, 584, 604, 604, 604, 606, 606, 612, 642, 642, 642]}, "(ζ, ζ, 0)": {"ζ = 0": [0, 0, 0, 36, 36, 54, 150, 150, 152, 164, 164, 171, 171, 171, 206, 217, 217, 217, 233, 233, 237, 273, 273, 294, 309, 309, 310, 332, 332, 334, 334, 339, 419, 419, 425, 447, 447, 447, 456, 485, 485, 485, 503, 503, 504, 524, 524, 570, 571, 592, 592, 598, 598, 598, 600, 606, 606, 613, 613, 614], "ζ = 1/4*": [37, 48, 67, 69, 74, 121, 151, 151, 159, 159, 165, 168, 175, 185, 196, 202, 205, 233, 236, 237, 246, 270, 272, 288, 295, 303, 310, 322, 328, 332, 342, 349, 410, 410, 416, 450, 452, 460, 463, 476, 481, 494, 496, 503, 509, 525, 532, 551, 562, 574, 583, 587, 599, 602, 608, 611, 618, 620, 629, 633], "ζ = 1/2": [44, 58, 86, 113, 116, 132, 137, 151, 156, 161, 172, 175, 191, 194, 203, 213, 214, 238, 238, 240, 243, 257, 259, 272, 275, 297, 307, 321, 326, 328, 352, 369, 391, 403, 409, 450, 450, 471, 474, 478, 484, 490, 494, 498, 518, 527, 531, 552, 553, 556, 573, 587, 594, 601, 613, 613, 629, 632, 638, 645]}, "(ζ, ζ, ζ)": {"ζ = 0": [0, 0, 0, 36, 36, 54, 150, 150, 152, 164, 164, 171, 171, 171, 206, 217, 217, 217, 233, 233, 237, 273, 273, 294, 309, 309, 310, 332, 332, 334, 334, 339, 419, 419, 425, 447, 447, 447, 456, 485, 485, 485, 503, 503, 504, 524, 524, 570, 571, 592, 592, 598, 598, 598, 600, 606, 606, 613, 613, 614], "ζ = 1/2*": [64, 64, 64, 127, 127, 145, 145, 145, 166, 166, 166, 178, 178, 178, 210, 238, 238, 238, 245, 245, 245, 250, 250, 264, 285, 285, 285, 324, 324, 324, 366, 366, 366, 398, 398, 446, 465, 465, 479, 479, 479, 503, 503, 503, 521, 521, 521, 541, 563, 563, 563, 597, 597, 604, 604, 604, 633, 642, 642, 642], "ζ = 1": [84, 84, 84, 126, 126, 126, 162, 162, 162, 182, 182, 182, 183, 183, 183, 195, 195, 195, 226, 226, 226, 291, 291, 294, 294, 294, 301, 301, 301, 313, 385, 385, 412, 412, 412, 458, 458, 458, 458, 466, 466, 499, 499, 499, 504, 504, 504, 562, 562, 562, 584, 604, 604, 604, 606, 606, 612, 642, 642, 642]}}, "density_of_states": {"bin_width_cm-1": 40, "percent_of_modes": [0, 5, 3, 7, 10, 8, 7, 7, 5, 3, 4, 8, 8, 7, 6, 10, 2]}, "mean_frequency_cm-1": 361, "mean_frequency_by_element_cm-1": {"Er": 78, "Cu": 270, "Fe": 255, "O": 443}, "debye_temperature_of_the_mean_frequency_K": 693, "widest_gap_cm-1": 21, "branch_groups": [{"branches": 35, "range_cm-1": [0, 425], "kinetic_energy_percent": {"O": 38, "Fe": 32, "Cu": 22}}, {"branches": 25, "range_cm-1": [446, 646], "kinetic_energy_percent": {"O": 91}}], "zero_point_energy_meV_per_atom": 67.2, "vibrational_free_energy_meV_per_atom": {"50 K": 67, "100 K": 66, "200 K": 57, "298 K": 42, "600 K": -42, "1000 K": -208}, "vibrational_entropy_J_per_K_mol_atoms": {"50 K": 1.2, "100 K": 4.3, "200 K": 11.8, "298 K": 18.6, "600 K": 33.5, "1000 K": 45.7}, "isochoric_heat_capacity_J_per_K_mol_atoms": {"50 K": 2.4, "100 K": 7.1, "200 K": 14.8, "298 K": 19.0, "600 K": 23.1, "1000 K": 24.3}, "isochoric_specific_heat_at_298_K_J_per_g_K": 0.491, "mean_on_site_force_constant_N_per_m": {"Er": 92, "Cu": 360, "Fe": 248, "O": 207}, "rms_displacement_along_one_axis_at_298_K_Å": {"Er": 0.107, "Cu": 0.061, "Fe": 0.063, "O": 0.076}, "rms_displacement_along_one_axis_at_0_K_Å": {"Er": 0.04, "Cu": 0.036, "Fe": 0.038, "O": 0.054}}, "ground_state": {"method": "r²SCAN+U", "program": "our DFT code", "energy_above_hull_meV_per_atom": 33, "magnetic_order_without_4f_moments": "antiferromagnetic"}, "notes_on_the_results": {"notes": ["The zone's boundary is listed only where a wave doubles the cell. The softest mode there has 91% of its kinetic energy on Er, and moves the atoms mostly across the wavevector. Er moves furthest.", "The forces are those of its calculated antiferromagnetic order at 0 K."]}, "run_times": {"this_property": ["Our DFT code, r²SCAN+U single point, 30 runs (spin-polarised): from 23 s (40 atoms, 108 k-points) to 4.8 min (80 atoms, 54 k-points) on 16 vCPUs (AMD EPYC), summing to 97 min.", "Our DFT code, PBEsol+U single point (40 atoms, 3×3×3 k-mesh, spin-polarised): 23 s on 4 vCPUs (AMD EPYC).", "Our DFT code, PBEsol+U single point, 2 runs (40 atoms, spin-polarised): 15 s (5×5×5 k-mesh) and 19 s (128 k-points) on 16 vCPUs (AMD EPYC).", "Our DFT code, PBEsol+U relaxation (40 atoms, 54 k-points, spin-polarised, 6 steps): 62 s on 16 vCPUs (AMD EPYC).", "Our DFT code, PBEsol+U single point with band energies, 2 runs (40 atoms, 5×5×5 k-mesh, spin-polarised): 27 s (bands at 19 k-points) and 38 s (bands at 37 k-points) on 16 vCPUs (AMD EPYC).", "Our DFT code, PBEsol+U DFPT permittivity and Born charges with their ground state (40 atoms, 5×5×5 k-mesh, 8×8×8 k-mesh for the field's response in a reduced basis, spin-polarised): 6.3 min on 32 vCPUs (AMD EPYC).", "phonopy, phonon spectrum and thermal properties from given force constants (20 atoms): 2 s on 4 vCPUs (AMD EPYC).", "phonopy, phonon density of states from given force constants (20 atoms): 2 s on 4 vCPUs (AMD EPYC).", "phonopy, phonon dispersion from given force constants (20 atoms): 1 s on 4 vCPUs (AMD EPYC).", "Together these used 30 vCPU-hours."]}}